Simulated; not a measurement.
{"formula": "LuTiO3Br", "space_group": "C2/m", "property": "refractive index and optical absorption", "method": {"name": "r²SCAN by independent particles, moved to HSE06's gap, without excitons, local fields, phonons or spin–orbit coupling", "program": "dft", "known_error": "In our tests on 54 crystals with direct gaps over 1.2 eV, it missed the refractive index measured below the gap by 3% on average, while Abbe numbers were about a quarter too high, and absorption near the edge was often only half the measured."}, "notes": ["r²SCAN puts lutetium's filled 4f level too high, so it may form the valence top here or mix into it, where a real crystal's doesn't.", "The onsets share the error of HSE06's gap. In our tests on 35 oxides of early transition metals to which it gave over 4 eV, HSE06's gap was always wider than the measured one, mostly an edge of absorption, by 1.0 eV on average.", "Coordinates of k are in the reciprocal axes of the conventional cell.", "The remaining notes are on the crystal's structure and ground state.", "In a wide-gap oxide of Ti, V, Nb, Ta, Mo or W, the gap in r²SCAN is typically 0 to 15% below the measured edge of absorption, by our tests."], "caution": "Some of these results are doubtful; see the notes after them.", "structure": {"cell": {"a": 9.829, "b": 3.868, "c": 10.005, "beta": 106.6}, "sites": [["Lu", "4i", 0.225, 0, 0.2159], ["Ti", "4i", 0.3817, 0, 0.5692], ["O", "4i", 0.1691, 0, 0.4361], ["O", "4i", 0.3441, 0, 0.7412], ["O", "4i", 0.4225, 0, 0.3779], ["Br", "4i", 0.1093, 0, 0.901]], "relaxed_in": "r²SCAN", "starting_structure": "a calculated one, made by putting other elements into a structure from the Materials Project or the Crystallography Open Database and relaxing it with the learned potential PET-OMat"}, "values": {"refractive_index_at_long_wavelengths": 2.1, "electronic_permittivity": 4.42, "refractive_index_at_589_nm": 2.16, "refractive_index_at_589_nm_by_polarisation": {"at 42° from c": 2.13, "along b": 2.13, "at 25° from a": 2.21}, "birefringence_at_long_wavelengths": 0.078, "birefringence_at_589_nm": 0.088, "abbe_number": 28, "onset_of_direct_absorption_at_1_per_μm_eV": 4.19, "onset_above_band_gap_eV": 0.03, "onset_of_direct_absorption_at_10_per_μm_eV": 4.93, "direct_absorption_at_589_nm_per_μm": 0, "efficiency_of_an_ideal_solar_cell_0.5_μm_thick_by_direct_absorption_percent": 0.0}, "ground_state": {"method": "r²SCAN", "program": "dft", "energy_above_hull_meV_per_atom": 0, "magnetic_order": "none"}, "notes_on_the_results": {"notes": ["Every transition is moved up by 1.05 eV, which makes the least direct gap 4.17 eV, as in HSE06. That is also its band gap.", "The transition across r²SCAN's least direct gap, at a point near k = (0.52, 0, −0.58), is weak: its Kane energy 2|p|²/m is 0.08 eV, as a mean over polarisations. No transition at that point up to 3.0 eV higher has a mean Kane energy of 1 eV.", "Some polarisation reaches 1 per μm at 4.18 eV, and at 4.72 eV all of them do, a spread of 0.54 eV. The first polarisation lies along b and the last at 32° from a, 90° apart.", "Up to 11 eV, the mean ε₂, smoothed by 0.1 eV, has peaks of 4.0 at 5.4 eV and 7.9 at 9.0 eV.", "Spin–orbit coupling, which is left out, narrows the band gap by 0.09 eV, and may move the onsets by as much."]}, "run_times": {"this_property": ["HSE06 single point with band energies (12 atoms, 30 k-points, bands at 5 k-points): 20 s on 16 vCPUs (AMD EPYC).", "r²SCAN single point with independent-particle optics (12 atoms, 98 k-points, 121 bands, k·p interpolation between the k-points): 71 s on 4 vCPUs (Intel Xeon).", "r²SCAN single point with independent-particle optics (12 atoms, 98 k-points, 1 k-point for the optics, 40 empty bands): 14 s on 4 vCPUs (AMD EPYC).", "Together these used 11 vCPU-minutes."]}}